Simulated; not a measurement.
{"formula": "BiInTeO6", "space_group": "P-31c", "property": "refractive index and optical absorption", "method": {"name": "r²SCAN by independent particles, moved to HSE06's gap, without excitons, local fields, phonons or spin–orbit coupling", "program": "dft", "known_error": "In our tests on 54 crystals with direct gaps over 1.2 eV, it missed the refractive index measured below the gap by 3% on average, while Abbe numbers were about a quarter too high, and absorption near the edge was often only half the measured."}, "notes": ["If p, d or f levels of Bi and Te form a band edge, spin–orbit coupling mixes them, which can shrink the spread between polarisations.", "The onsets share the error of HSE06's gap. In our tests on 56 compounds of Tl, Pb or Bi, HSE06 without spin–orbit coupling missed the measured gap by 0.5 eV on average, and was usually too wide.", "The remaining notes are on the crystal's structure and ground state.", "With spin–orbit coupling a gap in r²SCAN is usually too narrow, so it needn't be nearer the real one than the gap without."], "caution": "Some of these results are doubtful; see the notes after them.", "values": {"refractive_index_at_long_wavelengths": 2.11, "electronic_permittivity": 4.46, "refractive_index_at_589_nm": 2.19, "refractive_index_at_589_nm_by_polarisation": {"across c": 2.19, "along c": 2.17}, "birefringence_at_long_wavelengths": 0.032, "birefringence_at_589_nm": 0.028, "abbe_number": 20, "onset_of_direct_absorption_at_1_per_μm_eV": 3.7, "onset_above_band_gap_eV": 0.37, "onset_of_direct_absorption_at_10_per_μm_eV": 4.07, "direct_absorption_at_589_nm_per_μm": 0, "efficiency_of_an_ideal_solar_cell_0.5_μm_thick_by_direct_absorption_percent": 0.5}, "structure": {"cell": {"a": 5.42, "c": 9.764}, "sites": [["Bi", "2b", 0, 0, 0], ["In", "2c", "1/3", "2/3", 0.25], ["Te", "2d", "2/3", "1/3", 0.25], ["O", "12i", 0.0312, 0.378, 0.6386]], "relaxed_in": "r²SCAN", "starting_structure": "a calculated one from the Alexandria database"}, "ground_state": {"method": "r²SCAN", "program": "dft", "energy_above_hull_meV_per_atom": 22, "magnetic_order": "none"}, "notes_on_the_results": {"notes": ["Every transition is moved up by 0.74 eV, which makes the least direct gap 3.68 eV, as in HSE06. The band gap in HSE06 is 3.34 eV, and without phonons nothing is absorbed between the two.", "The transition across r²SCAN's least direct gap, at Γ, is allowed: its Kane energy 2|p|²/m is 1.97 eV, as a mean over polarisations (0.00 across c and 5.9 along c).", "Some polarisation reaches 1 per μm at 3.68 eV, and at 3.97 eV all of them do, a spread of 0.29 eV. By axis, it is first reached at 3.97 eV across c and 3.68 eV along c.", "Up to 11 eV, the mean ε₂, smoothed, has peaks of 3.5 at 4.4 eV, 5.5 at 5.8 eV, 4.8 at 7.8 eV and 3.5 at 10.0 eV.", "Spin–orbit coupling, which is left out, narrows the least direct gap by 0.44 eV, and may move the onsets by as much. A solar cell's efficiency could be far from this one.", "The remaining notes are on the crystal's structure and ground state.", "Without spin–orbit coupling, a wide gap in r²SCAN of an oxide of Bi is typically within about 10% of the measured edge of absorption."]}, "run_times": {"this_property": ["HSE06 single point with band energies (18 atoms, 48 k-points, bands at 4 k-points): 32 s on 16 vCPUs (AMD EPYC).", "r²SCAN single point with independent-particle optics, 2 runs (18 atoms, 75 k-points): 20 s (1 k-point for the optics, 29 empty bands) and 11 min (54 empty bands) on 4 vCPUs (AMD EPYC).", "Together these used 55 vCPU-minutes."]}}